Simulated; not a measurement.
{"formula": "SrZn2GaAl", "space_group": "Imm2", "property": "orbital make-up of the electronic states", "method": {"name": "r²SCAN, with Löwdin's projections of the states", "program": "our DFT code", "known_error": "In our tests on 61 crystals, our DFT code and VASP agreed within 0.05 eV on a centre and 1 point on a share nine times in ten, but another choice of orbitals often changes a share by 10 to 60% of itself, and typically moves a centre by 0.1 eV, or by 0.3 for an early metal's d and 0.7 for a metal's p."}, "notes": ["Our DFT code projects the states on free atoms' orbitals, made orthogonal by Löwdin's method, and our own script averages over energy, so counts and shares are approximate.", "A shell's centre is the mean energy of the middle 80% of its filled states, over all its element's atoms, and its marks are the means around their 10% and 90% points. Its count includes its share of the bonds, so a formally empty shell has one too.", "In our tests against measurement (in arXiv:1505.05245 and arXiv:2007.11150), r²SCAN put the d states of Zn and Cd 1.6 to 3.2 eV too high.", "Energies are from the Fermi level, and states are counted down to −17 eV. A shell may have gaps between its marks, so its centre is a mean and needn't be a level. Weight in a distant band can pull a mark far out, and the centre too.", "Densities of states are of both spins, and are converged to about 5%, except beside narrow peaks and in dips. Those at the Fermi level are averaged over about 0.1 eV, so beside a steep edge they take in its tail.", "The rest of the states lies in shells that aren't named, such as most elements' outer s, or in no orbital, as between the atoms. Most metals' empty p shells aren't projected on, so their neighbours' counts and shares take in part of that weight.", "The empty d shell of Sr is projected on for the shares, and not for the counts.", "The d shell of Sr is wide enough to take in part of the neighbours' states, so its weight at the Fermi level can be too high."], "values": {"filled_shells": {"Zn 3d": {"electrons_per_atom": 10.0, "centre_eV": -7.44, "lower_mark_eV": -7.7, "upper_mark_eV": -7.0}, "Ga 4s": {"electrons_per_atom": 1.4, "centre_eV": -6.37, "lower_mark_eV": -8.8, "upper_mark_eV": -2.2}, "Ga 4p": {"electrons_per_atom": 3.1, "centre_eV": -2.39, "lower_mark_eV": -6.0, "upper_mark_eV": -0.5}, "Al 3p": {"electrons_per_atom": 2.8, "centre_eV": -2.9, "lower_mark_eV": -7.3, "upper_mark_eV": -0.6}}, "states_at_the_fermi_level_per_eV_per_atom": 0.31, "mean_states_per_eV_per_atom_in_ranges_from_the_fermi_level": {"−1.5 to 0 eV": 0.45, "−0.3 to 0 eV": 0.35, "0 to 0.3 eV": 0.3, "0 to 1.5 eV": 0.25}, "shares_at_the_fermi_level_percent": {"Sr 4d": 27, "Ga 4p": 26, "Al 3p": 19, "Ga 4s": 2, "Zn 3d": 1, "the rest": 25}, "states_at_the_fermi_level_per_eV_per_atom_of_its_element": {"Sr 4d": 0.41, "Zn 3d": 0.009, "Ga 4s": 0.025, "Ga 4p": 0.41, "Al 3p": 0.28}}, "structure": {"cell": {"a": 4.269, "b": 4.291, "c": 11.053}, "sites": [["Sr", "2a", 0, 0, 0], ["Zn", "2a", 0, 0, 0.3833], ["Zn", "2b", 0, 0.5, 0.75], ["Ga", "2a", 0, 0, 0.6148], ["Al", "2b", 0, 0.5, 0.2507]], "relaxed_in": "r²SCAN", "starting_structure": "a calculated one from the Alexandria database"}, "ground_state": {"method": "r²SCAN", "program": "our DFT code", "energy_above_hull_meV_per_atom": 9, "magnetic_order": "none"}, "notes_on_the_results": {"notes": ["Within 1.5 eV of the Fermi level the density of states, per eV and atom and averaged over about 0.1 eV, is highest (0.58) at −0.95 eV. It stays above half of that from −2.88 to +0.58 eV, which reaches beyond those 1.5 eV. Within 1.5 eV of the Fermi level it is lowest (0.16) at +1.00 eV."]}, "run_times": {"this_property": ["Our DFT code, r²SCAN single point with density of states, 2 runs (5 atoms, 9×9×9 k-mesh, 17×17×17 k-mesh for the density of states): 20 to 25 s each on 16 vCPUs (AMD EPYC).", "Of these, the runs added for the analysis of the shells (methods run: r²SCAN) used 6.7 vCPU-minutes.", "Of these, the runs added for the analysis of the Fermi level (methods run: r²SCAN) used 5.3 vCPU-minutes.", "A calculation may also rest on runs that weren't added for it."]}}